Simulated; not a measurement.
{"formula": "Li", "space_group": "Im-3m", "property": "sound speeds, the Debye temperature, and rough estimates of the thermal conductivity", "method": {"name": "Christoffel's equation for sound, starting from the crystal as relaxed in AM05", "program": "VASP 6.6.1", "run_in": "AM05", "by_quantity": ["Debye temperature, longitudinal speed of sound, transverse speed of sound: AM05, from the elastic constants"], "in_general": "The elastic constants, from strained cells in the ground state's own method, give the speeds and the Debye temperature. Cahill's model gives the conductivity of a glass, and Slack's formula a rough one for the crystal, with no scattering calculated and the anharmonicity guessed from Poisson's ratio. In our test on 51 measured crystals, with r²SCAN's elastic constants, Slack's was typically off by a factor of 2.6, either way. The ground state's own program gives the stresses. Our own scripts fit the elastic constants to them, and apply the published formulas."}, "values": {"longitudinal_sound_speed_of_a_polycrystal_in_km/s": 5.85, "shear_sound_speed_of_a_polycrystal_in_km/s": 2.79, "Debye_mean_of_the_sound_speeds_in_km/s": 2.77, "highest_sound_speed_in_any_direction_in_km/s": 7.07, "lowest_sound_speed_in_any_direction_in_km/s": 1.18, "acoustic_impedance_of_a_polycrystal_in_MRayl": 3.3, "Debye_temperature_from_the_elastic_constants_in_K": 300, "least_lattice_thermal_conductivity_at_300_K_by_Cahill's_model_in_W/(m_K)": 0.76, "lattice_thermal_conductivity_at_300_K_by_Slack's_formula_in_W/(m_K)": null}, "structure": {"cell": {"a": 3.453}, "sites": [["Li", "2a", 0, 0, 0]], "relaxed_in": "AM05", "starting_structure": "a measured one from the Crystallography Open Database"}, "notes_on_the_results": {"notes": ["Sound, from the elastic constants by VASP's AM05: in a polycrystal 5.85 km/s lengthwise and 2.79 in shear, from a bulk modulus of 13.3 GPa, a shear modulus of 4.3 GPa and a density of 0.56 g/cm³. Its acoustic impedance is 3.3 MRayl.", "The three waves' speeds in km/s are 5.07, 4.44 and 4.44 along a. Over all directions they range from 1.18 to 7.07.", "Debye temperature: 300 K, from a mean speed of 2.77 km/s, which is over the single crystal's directions and weights the slowest waves most.", "Cahill's model gives 0.76 W/(m K) at 300 K for the conductivity that its lattice would have as a glass, which is roughly the least that it could have.", "In AM05 it is a metal, whose electrons carry and scatter heat, so Slack's estimate is left out."]}, "run_times": {"this_calculation": ["The learned potential PET-OMat, finite-difference Hessian to precondition DFT's relaxation, 2 runs (1 atom): 1 s each on 4 vCPUs (AMD EPYC).", "VASP, AM05 relaxation in a fixed cell for the elastic constants, 2 runs (1 atom, 27×27×27 k-mesh, 1 step): 46 to 49 s each on 4 vCPUs (Intel Xeon).", "Together these used 6.5 vCPU-minutes."]}}